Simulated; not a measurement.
{"formula": "CsAgBr2", "space_group": "P4/nmm", "property": "refractive index and optical absorption", "method": {"name": "r²SCAN+rVV10 by independent particles, moved to HSE06's gap, without excitons, local fields, phonons or spin–orbit coupling", "program": "dft", "known_error": "In our tests on 54 crystals with direct gaps over 1.2 eV, it missed the refractive index measured below the gap by 3% on average, while Abbe numbers were about a quarter too high, and absorption near the edge was often only half the measured."}, "notes": ["The onsets share the error of HSE06's gap. In our tests on 80 compounds of Cu or Ag, HSE06 missed the measured gap by 0.35 eV on average, and was usually too narrow.", "The remaining notes are on the crystal's structure and ground state.", "r²SCAN+rVV10 puts Cu's and Ag's filled d levels too high, so such a compound's gap is typically 1 to 2 eV too narrow, and can close."], "structure": {"origin_choice": 2, "cell": {"a": 5.232, "c": 10.114}, "sites": [["Cs", "2c", 0.25, 0.25, 0.2875], ["Ag", "2c", 0.25, 0.25, 0.8975], ["Br", "2a", 0.75, 0.25, 0], ["Br", "2c", 0.25, 0.25, 0.6391]], "relaxed_in": "r²SCAN+rVV10", "starting_structure": "a calculated one from the Materials Project"}, "values": {"refractive_index_at_long_wavelengths": 1.84, "electronic_permittivity": 3.4, "refractive_index_at_589_nm": 1.89, "refractive_index_at_589_nm_by_polarisation": {"across c": 1.89, "along c": 1.88}, "birefringence_at_long_wavelengths": 0.004, "birefringence_at_589_nm": 0.008, "abbe_number": 25, "onset_of_direct_absorption_at_1_per_μm_eV": 3.92, "onset_above_band_gap_eV": 0.78, "onset_of_direct_absorption_at_10_per_μm_eV": 4.6, "direct_absorption_at_589_nm_per_μm": 0, "efficiency_of_an_ideal_solar_cell_0.5_μm_thick_by_direct_absorption_percent": 0.3}, "ground_state": {"method": "r²SCAN+rVV10", "program": "dft", "energy_above_hull_meV_per_atom": 0, "magnetic_order": "none"}, "notes_on_the_results": {"notes": ["Every transition is moved up by 0.77 eV, which makes the least direct gap 3.63 eV, as in HSE06. The band gap in HSE06 is 3.14 eV, and without phonons nothing is absorbed between the two.", "The transition across r²SCAN+rVV10's least direct gap, at Γ, is allowed: its Kane energy 2|p|²/m is 1.12 eV, as a mean over polarisations (0.00 across c and 3.4 along c).", "Some polarisation reaches 1 per μm at 3.66 eV, and at 3.98 eV all of them do, a spread of 0.32 eV. By axis, it is first reached at 3.98 eV across c and 3.66 eV along c.", "Up to 11 eV, the mean ε₂, smoothed, has peaks of 2.6 at 6.6 eV, 4.7 at 7.8 eV and 4.5 at 8.9 eV.", "Sunlight (AM1.5G) offers 1.2 mA/cm² above the band gap of 3.14 eV, of which a film 500 nm thick on a mirror, with no reflection at its front, absorbs 0.1 by direct transitions. With only the radiative loss of a perfect absorber with that gap, a film's efficiency would be 0.3%. With so indirect a gap a real film also absorbs with a phonon's help, as silicon does, and could be far more efficient."]}, "run_times": {"this_property": ["HSE06 single point with band energies (8 atoms, 75 k-points, bands at 3 k-points): 29 s on 16 vCPUs (AMD EPYC).", "r²SCAN+rVV10 single point with independent-particle optics, 2 runs (8 atoms, 64 k-points): 15 s (1 k-point for the optics, 20 empty bands) and 75 s (48 empty bands) on 4 vCPUs (AMD EPYC).", "Together these used 14 vCPU-minutes."]}}